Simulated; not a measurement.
{"material": "amorphous Zr₅₂Ti₂₁Pd₁₉W₈", "family": "amorphous metals", "design": {"base": "Zr", "second": "W", "second_percent": 8, "third": "Ti", "third_percent": 21, "fourth": "Pd", "fourth_percent": 19}, "nominal_atomic_percent": {"Pd": 19.0, "Ti": 21.0, "W": 8.0, "Zr": 52.0}, "method": "One cell of this glass, which learned potentials quenched from the melt and DFT then relaxed. One cell's values scatter about the glass's. So fast a quench leaves more disorder than a real glass has, and the composition may really crystallise or unmix. VASP then calculated the cells in r²SCAN at one k-point, without spin. A cell counts as relaxed if no force is over 0.15 eV/Å. For the moduli, our DFT code relaxed the atoms of this cell further, to a tolerance of 0.01 eV/Å, in r²SCAN at one k-point, at VASP's volume and with spin treated as in VASP. Atoms moved by up to 0.55 Å, so the moduli are of a slightly different structure from the other values'. Our DFT code then relaxed the atoms again under each of six strains, at ±1%. A cell gives no moduli if an atom then moves by over 0.15 Å. One k-point is coarse for a metal, so a finer mesh could move the moduli either way. The moduli are Voigt's averages, an upper bound. Neighbours are counted within the mean of their solid-angle shells, and their means are over the atoms. The mean bond length averages each kind of bond's median. The formation energy is from the elements' crystals and molecules, whose runs had their own cutoff and k-meshes, with no correction.", "check_against_measurements": {"summary": "Against measurements on amorphous metals, this method's mean error, and its root-mean-square error in a change, were: density 3% high and 9% (31 cases); Young's modulus 9% low and 17% (58 cases, and 2 with no value). Over amorphous materials of all sorts, they were 1% high and 2% for 50 bond lengths, and 1% high and 13% for 53 coordination numbers. No formation energy or thermal conductivity was compared. Magnetisations were compared almost only for alloys rich in Fe, Co and Ni. The spins start parallel, so a dilute alloy can keep a moment here and really be no ferromagnet, as Co₄₅Y₅₅ did, with 0.12 T. Moduli for which DFT relaxed the atoms under strain, as here, weren't compared with measurements. In those that were, a learned potential proposed how the atoms shift, which relaxes them less fully, and so gives stiffer values. So this record's method is probably further below measured moduli, on average, than that comparison shows.", "properties": {"density": {"bar": "missed, with an error in a change of 9%, against a bar of 5.5% and 80% for predicting no change", "least_change_taken_as_resolved": "10%"}, "Young's modulus": {"bar": "unchecked", "least_change_taken_as_resolved": "22%"}}}, "atoms_in_the_cell": {"Pd": 19, "Ti": 21, "W": 8, "Zr": 52}, "density_g_per_cm3": 7.791, "youngs_modulus_gpa": 68.498, "mean_coordination": 12.34, "mean_bond_length_angstrom": 3.045, "formation_energy_ev_per_atom": -0.129, "bulk_modulus_gpa": 117.182, "shear_modulus_gpa": 24.419, "failures": [], "structure_from_the_learned_potential": {"cubic_cell_side_angstrom": 12.567, "positions_angstrom": {"Pd": [[2.912, 2.768, 7.939], [1.125, 11.517, 1.497], [10.023, 7.748, 1.767], [11.753, 9.038, 7.384], [4.292, 6.665, 2.24], [1.844, 11.045, 6.953], [4.875, 1.914, 0.877], [4.804, 11.798, 3.962], [12.491, 8.648, 0.504], [12.251, 2.942, 2.066], [10.938, 1.257, 8.281], [4.499, 6.865, 6.325], [11.802, 6.53, 8.625], [6.356, 6.589, 10.281], [7.651, 8.002, 12.474], [1.79, 10.081, 9.783], [1.229, 7.38, 10.64], [10.74, 7.889, 4.884], [12.473, 3.879, 7.0]], "Ti": [[5.825, 3.839, 11.163], [2.452, 7.195, 4.637], [11.49, 5.31, 1.585], [11.788, 8.811, 9.947], [4.144, 0.215, 6.455], [3.787, 9.603, 5.733], [12.253, 11.075, 11.652], [0.003, 7.329, 3.057], [11.844, 4.688, 4.288], [9.534, 5.905, 3.543], [5.247, 3.633, 6.276], [0.164, 6.625, 6.121], [2.328, 12.539, 11.708], [1.104, 2.39, 4.39], [7.251, 7.068, 2.475], [5.731, 6.058, 0.161], [6.741, 9.283, 10.419], [4.79, 5.427, 4.298], [12.324, 0.982, 0.253], [3.799, 4.201, 0.873], [8.689, 9.053, 4.063]], "W": [[8.313, 2.706, 7.391], [10.622, 0.256, 11.042], [3.525, 5.348, 11.181], [4.198, 10.164, 8.277], [8.378, 4.269, 10.466], [3.234, 2.878, 10.723], [2.353, 9.741, 12.297], [4.402, 10.738, 10.92]], "Zr": [[2.11, 12.128, 4.199], [9.097, 9.134, 7.029], [0.769, 9.349, 5.058], [3.913, 8.015, 10.295], [6.666, 10.716, 5.62], [11.399, 11.429, 5.792], [7.31, 5.148, 7.991], [12.398, 11.568, 8.748], [0.539, 1.832, 10.008], [6.366, 11.767, 8.575], [8.918, 12.416, 7.136], [7.895, 3.993, 4.981], [7.29, 11.558, 11.998], [9.487, 2.848, 2.546], [5.401, 8.817, 3.687], [10.495, 2.26, 5.683], [6.75, 1.242, 5.518], [1.038, 3.979, 12.313], [2.248, 1.635, 1.699], [4.338, 5.324, 8.577], [9.445, 10.66, 9.593], [0.989, 1.221, 6.836], [9.118, 12.224, 4.058], [5.667, 2.327, 8.545], [9.093, 7.218, 9.717], [9.984, 5.725, 6.563], [2.087, 7.967, 7.722], [5.007, 8.829, 0.473], [4.045, 2.34, 3.994], [9.85, 9.455, 12.229], [2.435, 9.273, 2.555], [1.348, 4.92, 9.277], [8.397, 1.464, 9.915], [11.351, 6.338, 11.606], [9.686, 12.459, 1.086], [4.315, 11.586, 1.249], [11.378, 10.182, 2.598], [10.529, 3.942, 8.977], [10.55, 3.114, 11.966], [6.156, 8.413, 7.778], [1.896, 4.79, 2.972], [7.544, 10.185, 1.984], [6.441, 4.077, 2.33], [7.316, 6.927, 5.378], [8.617, 5.389, 0.394], [3.028, 0.111, 9.026], [11.894, 0.573, 3.365], [5.247, 0.827, 11.099], [2.4, 4.605, 6.011], [7.751, 2.297, 0.109], [2.111, 6.858, 0.602], [6.784, 0.754, 2.447]]}}, "structure_relaxed_by_dft": {"cubic_cell_side_angstrom": 12.535, "positions_angstrom": {"Pd": [[3.061, 2.764, 7.562], [1.183, 11.505, 1.567], [10.013, 7.614, 1.522], [11.594, 9.051, 7.515], [4.405, 6.219, 1.907], [1.742, 11.016, 6.961], [4.971, 1.544, 2.141], [4.585, 11.886, 3.974], [12.425, 8.354, 0.369], [12.197, 3.032, 2.082], [10.839, 1.496, 8.414], [4.451, 7.346, 6.465], [11.91, 6.481, 8.564], [6.275, 6.544, 10.284], [8.103, 7.17, 12.191], [1.792, 10.128, 9.683], [1.228, 7.03, 10.59], [10.648, 8.766, 4.854], [12.247, 4.091, 6.856]], "Ti": [[5.88, 3.739, 10.634], [2.336, 7.323, 4.557], [11.836, 5.515, 1.505], [12.037, 8.762, 10.001], [4.115, 12.432, 6.586], [3.681, 9.654, 5.464], [12.171, 11.013, 11.754], [0.022, 7.237, 3.125], [11.631, 4.602, 4.237], [9.832, 6.516, 3.754], [5.693, 4.016, 5.938], [12.488, 6.767, 5.875], [2.161, 12.306, 11.747], [0.936, 2.489, 4.341], [7.272, 6.924, 2.465], [6.267, 5.421, 0.208], [6.941, 9.145, 10.691], [4.72, 5.973, 4.33], [12.163, 0.903, 0.459], [4.115, 3.712, 0.621], [8.486, 9.14, 3.702]], "W": [[8.223, 2.761, 7.173], [10.507, 0.332, 10.973], [3.736, 5.353, 11.249], [4.118, 10.096, 8.129], [8.422, 4.639, 11.01], [3.308, 3.033, 10.341], [2.382, 9.55, 12.133], [4.401, 10.646, 10.823]], "Zr": [[2.027, 12.183, 4.21], [8.967, 9.546, 6.799], [0.699, 9.54, 4.89], [3.837, 7.886, 9.975], [6.475, 10.702, 5.702], [11.383, 11.616, 6.081], [7.42, 5.07, 8.179], [12.323, 11.675, 8.889], [0.523, 1.83, 10.176], [6.228, 11.686, 8.849], [8.638, 0.129, 7.289], [8.356, 4.379, 4.951], [7.159, 11.714, 11.786], [9.454, 2.372, 2.814], [5.41, 8.902, 3.309], [10.509, 2.118, 5.725], [6.775, 1.47, 5.057], [1.141, 3.919, 12.301], [2.301, 1.624, 1.724], [4.344, 5.313, 8.344], [9.35, 10.743, 9.525], [0.973, 1.329, 6.934], [9.215, 11.868, 4.247], [5.594, 2.169, 8.116], [9.218, 7.451, 9.392], [9.936, 6.223, 6.603], [1.884, 7.974, 7.565], [4.942, 8.376, 0.26], [3.723, 2.401, 4.573], [9.882, 9.336, 11.925], [2.369, 9.228, 2.422], [1.415, 4.744, 9.13], [8.246, 1.853, 10.001], [11.014, 6.149, 11.467], [9.559, 12.244, 0.999], [4.298, 11.298, 1.137], [11.362, 10.037, 2.305], [10.36, 4.153, 9.004], [10.462, 2.998, 12.069], [6.337, 8.444, 8.017], [2.043, 4.767, 2.894], [7.596, 9.611, 1.179], [6.21, 3.903, 2.913], [7.265, 7.191, 5.369], [8.938, 4.866, 1.357], [2.997, 0.222, 9.08], [11.778, 0.435, 3.362], [4.877, 1.054, 11.548], [2.315, 4.872, 5.958], [7.356, 2.4, 0.451], [2.064, 6.756, 0.573], [6.88, 12.254, 2.462]]}}, "run_times": ["tight r²SCAN relaxation in our DFT code, 6 runs (100 atoms): 96 to 155 s each on 16 vCPUs (AMD EPYC, Intel Xeon).", "r²SCAN relaxations in our DFT code at a strain of each sign, 19 runs (100 atoms): 78 to 351 s each on 16 vCPUs (AMD EPYC, Intel Xeon)."]}